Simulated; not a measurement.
{"formula": "CoCO3", "space_group": "R-3c", "property": "the elastic constants, and the bulk, shear and Young's moduli", "method": {"name": "small strains, starting from the crystal as relaxed in r²SCAN", "program": "our DFT code", "run_in": "r²SCAN", "as_run": ["Our DFT code strained the relaxed crystal, in r²SCAN."], "by_quantity": ["bulk modulus: r²SCAN, Hill's mean"], "in_general": "The cell is strained slightly along each independent direction, its atoms are relaxed, and the elastic constants are read from the stresses, in the ground state's own method and magnetic order. The moduli are Hill's means for a dense polycrystal at 0 K. They say how a perfect crystal gives at first, and nothing of when it yields or breaks. Our DFT code, VASP or ABINIT gives the forces and stresses, and our own scripts fit the constants to them. Outside our DFT code they also relax the atoms, and they correct VASP's stress for its cutoff."}, "notes": ["Our DFT code strained the relaxed crystal, in r²SCAN."], "structure": {"cell": {"a": 4.655, "c": 14.797}, "sites": [["Co", "6b", 0, 0, 0], ["C", "6a", 0, 0, 0.25], ["O", "18e", 0.2762, 0, 0.25]], "relaxed_in": "r²SCAN", "starting_structure": "a measured one from the Crystallography Open Database"}, "values": {"bulk_modulus_in_GPa": 136, "shear_modulus_in_GPa": 61, "Young's_modulus_in_GPa": 158}, "notes_on_the_results": {"notes": ["Elastic constants in GPa (atoms relaxed under strains of about 1%, x along a and y in the plane of a and b): C₁₁ = 265, C₁₂ = 119, C₁₃ = 85.2, C₃₃ = 164, C₄₄ = 54.3, C₁₄ = 16.5.", "A polycrystal, by Hill's mean: bulk modulus 136 GPa, shear modulus 60.6 GPa, Young's modulus 158 GPa, Poisson's ratio 0.31."]}, "run_times": {"this_calculation": ["Our DFT code, r²SCAN relaxation in a fixed cell for the elastic constants, 5 runs (10 atoms, 200 k-points, spin-polarised): from 18 s (3 steps) to 42 s (5 steps) on 16 vCPUs (AMD EPYC), summing to 2.8 min."]}}